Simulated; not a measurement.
{"material": "amorphous Ta₈₀Ti₂₀ oxide", "family": "optical oxide films and glasses", "design": {"base": "Ta", "second": "Ti", "second_percent": 20, "third": null, "third_percent": 0, "fourth": null, "fourth_percent": 0}, "nominal_atomic_percent": {"O": 70.59, "Ta": 23.53, "Ti": 5.88}, "method": "One cell of this glass, which learned potentials quenched from the melt and DFT then relaxed. One cell's values scatter about the glass's. Springs kept the hot anions from pairing. So fast a quench leaves more disorder than a real glass has, and the composition may really crystallise or unmix. VASP then calculated the cells in r²SCAN+rVV10 at one k-point, without spin. A cell counts as relaxed if no force is over 0.15 eV/Å. A learned potential proposes how the ions follow a strain or a field, and directions in which it slides are pinned. That can leave one cell's modulus a fifth too high. The moduli are Voigt's averages, an upper bound. Neighbours are counted within 1.32 times the cation's usual distance to its three nearest anions, and their means are over the cations. The mean bond length averages each kind of bond's median. The formation energy is from the elements' crystals and molecules, whose runs had their own cutoff and k-meshes, with no correction. The electrons' responses are plain r²SCAN's. The spectrum is of independent electrons on a finer mesh, with the empty bands raised by HSE06's shift. Tauc's line is fitted where α is 30,000 to 200,000 per cm, and no gap is given where it ends well below the cells' lowest transitions. The index is at 633 nm, from ε∞ in a finite field, with that spectrum's dispersion.", "check_against_measurements": {"summary": "Against measurements on dense films and bulk glasses of oxides and oxynitrides, this method's mean error, and its root-mean-square error in a change, were: density 1% low and 5% (45 cases); Young's modulus 18% low and 21% (29 cases); index 1% high and 3% (34 cases); dielectric constant κ 3% low and 37% (76 cases); Tauc gap 13% low and 23% (31 cases, and 1 with no value). Over amorphous materials of all sorts, they were 1% high and 2% for 50 bond lengths, and 1% high and 13% for 53 coordination numbers. No formation energy or thermal conductivity was compared.", "properties": {"density": {"bar": "met", "least_change_taken_as_resolved": "12%"}, "Young's modulus": {"bar": "missed, with an error in a change of 21% (23% among films), against a bar of 11% and 64% for predicting no change", "least_change_taken_as_resolved": "26%"}, "refractive index": {"bar": "missed, with an error in a change of 4.1% among films, against a bar of 3.5% and 19% for predicting no change", "least_change_taken_as_resolved": "7%"}, "dielectric constant κ": {"bar": "missed, with an error in a change of 37% (45% among films), against a bar of 15% and 90% for predicting no change", "least_change_taken_as_resolved": "57%"}, "Tauc gap": {"bar": "missed, with an error in a change of 23%, against a bar of 9% and 39% for predicting no change", "least_change_taken_as_resolved": "26%"}, "mean bond length": {"bar": "missed, with an error in a change of 2.7% among films, against a bar of 2% and 22% for predicting no change", "least_change_taken_as_resolved": "4%"}, "mean coordination number": {"bar": "missed, with an error in a change of 13% (15% among films), against a bar of 10% and 69% for predicting no change", "least_change_taken_as_resolved": "17%"}}}, "atoms_in_the_cell": {"O": 72, "Ta": 24, "Ti": 6}, "density_g_per_cm3": 6.981, "youngs_modulus_gpa": 113.427, "mean_coordination": 5.667, "mean_bond_length_angstrom": 1.956, "formation_energy_ev_per_atom": -3.085, "bulk_modulus_gpa": 78.134, "shear_modulus_gpa": 45.08, "failures": [], "structure_from_the_learned_potential": {"cubic_cell_side_angstrom": 11.331, "positions_angstrom": {"O": [[11.135, 10.869, 5.919], [7.474, 2.825, 7.211], [4.876, 2.486, 6.768], [2.097, 9.019, 9.703], [7.984, 5.165, 5.454], [8.248, 7.636, 3.186], [4.232, 1.981, 9.356], [2.704, 3.825, 7.83], [6.249, 0.44, 8.348], [8.231, 4.897, 2.482], [9.139, 8.685, 5.559], [4.112, 7.914, 6.567], [1.525, 5.685, 1.106], [4.265, 9.337, 1.181], [11.191, 3.653, 0.698], [1.954, 8.094, 2.469], [6.323, 4.646, 0.4], [5.652, 11.259, 11.175], [4.872, 7.42, 10.939], [10.042, 7.244, 7.709], [0.644, 5.338, 6.735], [7.385, 2.79, 3.913], [1.693, 10.05, 0.87], [6.963, 8.931, 0.809], [1.414, 1.751, 2.962], [10.028, 1.549, 2.532], [6.859, 6.243, 9.85], [7.356, 8.021, 7.737], [5.518, 4.903, 3.337], [6.58, 7.402, 5.266], [8.403, 10.582, 7.315], [10.504, 6.663, 1.88], [7.184, 9.491, 9.821], [6.113, 9.377, 3.562], [2.359, 1.456, 6.939], [10.891, 4.243, 3.142], [7.758, 2.36, 1.494], [1.283, 10.549, 3.517], [10.357, 6.316, 5.056], [3.742, 4.705, 5.63], [8.453, 0.118, 10.966], [9.355, 9.456, 1.353], [9.012, 4.694, 11.262], [1.821, 0.306, 9.402], [7.257, 0.049, 2.063], [2.482, 9.968, 7.019], [1.269, 2.93, 9.816], [4.8, 9.331, 9.003], [3.127, 4.14, 2.684], [4.217, 7.199, 3.845], [1.619, 7.396, 7.601], [8.799, 10.529, 3.745], [3.398, 9.663, 4.415], [7.194, 2.429, 10.132], [2.216, 2.594, 0.822], [1.467, 3.288, 5.221], [0.209, 0.647, 0.226], [5.154, 2.542, 1.876], [8.606, 5.001, 8.637], [8.691, 1.107, 5.17], [9.103, 7.694, 10.317], [3.61, 4.679, 10.916], [10.591, 9.879, 10.066], [3.543, 0.302, 2.219], [1.634, 5.822, 4.05], [1.269, 5.436, 9.664], [3.731, 2.084, 4.383], [10.005, 3.445, 5.666], [5.749, 4.215, 9.042], [5.799, 9.874, 6.278], [3.724, 6.449, 8.72], [0.778, 8.401, 5.304]], "Ta": [[8.369, 7.011, 4.931], [6.512, 3.877, 2.152], [1.503, 10.054, 5.283], [3.124, 8.594, 8.097], [1.767, 4.268, 11.181], [8.445, 6.93, 8.758], [5.001, 8.516, 5.009], [2.489, 1.98, 8.757], [0.102, 4.447, 4.976], [3.349, 2.18, 2.544], [8.916, 9.549, 10.913], [5.899, 2.333, 8.257], [0.316, 1.938, 1.503], [5.418, 9.341, 11.014], [7.577, 4.334, 10.123], [3.692, 5.384, 3.955], [4.887, 5.79, 10.056], [8.328, 1.218, 3.176], [1.024, 10.392, 10.522], [9.874, 4.952, 1.65], [9.305, 10.627, 5.675], [6.649, 9.979, 7.926], [7.665, 9.376, 2.544], [2.853, 9.881, 2.387]], "Ti": [[2.051, 5.507, 8.093], [0.023, 7.1, 6.512], [7.073, 1.03, 0.22], [0.987, 6.667, 2.514], [8.178, 3.359, 5.639], [3.183, 2.826, 5.959]]}}, "structure_relaxed_by_dft": {"cubic_cell_side_angstrom": 11.121, "positions_angstrom": {"O": [[10.949, 10.977, 6.22], [7.297, 2.628, 6.995], [4.668, 2.344, 6.501], [2.812, 9.25, 10.058], [7.855, 4.987, 5.285], [8.039, 7.637, 3.429], [4.001, 1.793, 9.067], [2.502, 3.692, 7.516], [5.997, 0.267, 8.154], [7.93, 4.971, 2.233], [9.372, 8.624, 5.556], [3.914, 7.655, 6.503], [1.614, 5.953, 0.752], [3.824, 9.179, 1.423], [0.118, 3.458, 0.989], [1.396, 8.429, 2.412], [6.281, 4.51, 0.207], [5.434, 10.911, 10.892], [4.677, 7.101, 11.012], [10.089, 7.356, 7.887], [0.831, 5.609, 6.466], [7.174, 2.762, 3.729], [1.544, 10.801, 1.212], [6.633, 8.737, 0.711], [1.532, 1.869, 2.901], [9.958, 1.156, 2.358], [6.757, 6.094, 9.517], [7.542, 7.462, 7.012], [5.221, 4.894, 2.925], [6.149, 6.889, 4.948], [8.203, 10.55, 7.099], [10.267, 6.384, 1.816], [7.754, 8.806, 9.118], [5.74, 9.09, 3.434], [2.214, 1.245, 6.453], [10.132, 3.945, 3.368], [7.776, 2.277, 1.368], [1.242, 10.781, 3.904], [10.073, 6.303, 5.11], [3.471, 4.895, 5.447], [8.189, 10.938, 10.641], [9.116, 9.192, 1.471], [8.968, 4.245, 10.996], [1.488, 0.207, 8.892], [7.025, 0.029, 1.965], [2.83, 9.922, 7.226], [1.294, 2.82, 9.654], [5.088, 8.839, 8.9], [2.814, 4.136, 1.955], [3.723, 7.003, 3.618], [1.572, 7.461, 7.951], [8.331, 10.388, 3.812], [3.278, 9.582, 4.586], [7.062, 2.225, 9.813], [2.334, 2.153, 0.564], [1.352, 3.309, 5.062], [11.057, 0.739, 10.863], [5.167, 2.403, 1.477], [8.624, 4.939, 8.438], [8.785, 1.328, 4.94], [9.035, 7.213, 10.467], [3.657, 4.315, 10.595], [10.753, 9.287, 10.172], [3.737, 0.348, 2.646], [1.366, 5.643, 3.611], [1.245, 5.19, 9.52], [3.773, 2.946, 3.96], [9.897, 3.526, 6.061], [5.667, 4.013, 8.747], [5.796, 9.39, 6.111], [3.715, 6.246, 8.626], [0.967, 8.716, 5.737]], "Ta": [[8.074, 6.88, 5.191], [6.413, 3.772, 2.064], [1.657, 10.532, 5.725], [3.22, 8.376, 8.125], [1.865, 4.12, 0.014], [8.439, 6.863, 8.656], [4.766, 8.126, 4.861], [2.293, 1.908, 8.411], [11.07, 4.496, 4.981], [3.383, 2.141, 2.23], [8.934, 9.106, 10.769], [5.692, 2.185, 8.025], [0.455, 1.534, 1.42], [4.826, 9.086, 11.006], [7.533, 4.126, 9.801], [3.388, 5.141, 3.596], [4.908, 5.587, 9.967], [8.199, 1.183, 3.023], [1.114, 10.391, 10.452], [9.656, 4.662, 1.644], [9.245, 10.517, 5.605], [6.563, 9.669, 7.752], [7.352, 9.146, 2.493], [2.605, 9.903, 2.783]], "Ti": [[2.003, 5.507, 7.999], [11.116, 7.368, 6.401], [6.906, 0.864, 0.132], [0.92, 6.736, 2.174], [8.16, 3.178, 5.534], [3.092, 3.047, 5.705]]}}, "run_times": ["melt and quench on the learned potential PET-MAD-S 1.6 (with VASP's single points, to correct its pressure), 6 runs (102 atoms): 7,784 to 9,038 s each on 4 vCPUs (AMD EPYC).", "r²SCAN+rVV10 relaxation in VASP, 6 runs (102 atoms): 501 to 2,742 s each on 16 vCPUs (AMD EPYC, Intel Xeon).", "r²SCAN response to a field in VASP, 4 runs (102 atoms): 1,270 to 4,110 s each on 16 vCPUs (AMD EPYC, Intel Xeon).", "r²SCAN+rVV10 force constants in VASP, 4 runs (102 atoms): 548 to 1,206 s each on 16 vCPUs (AMD EPYC, Intel Xeon).", "r²SCAN+rVV10 elastic constants in VASP, 6 runs (102 atoms): 1,158 to 1,487 s each on 16 vCPUs (AMD EPYC, Intel Xeon).", "HSE06 levels in VASP, 4 runs (102 atoms): 323 to 392 s each on 16 vCPUs (AMD EPYC).", "r²SCAN optical spectrum in VASP, 4 runs (102 atoms): 634 to 1,005 s each on 16 vCPUs (AMD EPYC, Intel Xeon).", "r²SCAN response to a field in VASP (again, by damped steps, as the Born charges had missed their sum rule), 2 runs (102 atoms): 4,344 to 5,020 s each on 16 vCPUs (AMD EPYC)."]}